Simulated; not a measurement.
{"formula": "Ni3RhCu", "space_group": "P2_1/m", "property": "electric field gradients and quadrupole couplings", "method": {"name": "r²SCAN", "program": "our DFT code", "known_error": "In our tests on 74 crystals, none a known magnet or with a U, 83 quadrupole couplings lay typically 10% from the measured ones, but small ones can be far off, and in four salts with nearly degenerate d orbitals Fe's Mössbauer splittings were mostly 1.6 to 3 times too large."}, "notes": ["The gradients are for atoms at rest. Vzz is the tensor's principal value of largest size. A coupling is the size of eQVzz/h, for the isotope's tabulated quadrupole moment Q (Stone, IAEA, INDC(NDS)-0833, 2021). A site's number counts its element's sites in the structure's order.", "The gradients are those of the magnetic state, whose order, uneven filling of the orbitals or slight distortion can give a site a gradient or an asymmetry that the structure's symmetry forbids. Where it makes a site's atoms differ, the largest is given. An NQR line leaves out the hyperfine field of that order, which would split it.", "The remaining notes are on the crystal's structure and ground state.", "r²SCAN can give a metal moments that are too large, or that the real one lacks, and can choose the wrong order."], "caution": "Some of these results are doubtful; see the notes after them.", "structure": {"cell": {"a": 4.399, "b": 4.15, "c": 6.652, "beta": 108.83}, "sites": [["Ni", "2e", 0.0621, 0.25, 0.3033], ["Ni", "2e", 0.258, 0.25, 0.6947], ["Ni", "2e", 0.8724, 0.25, 0.8989], ["Rh", "2e", 0.4613, 0.25, 0.106], ["Cu", "2e", 0.668, 0.25, 0.5087]], "relaxed_in": "r²SCAN", "starting_structure": "a calculated one from the Alexandria database"}, "values": {"sites": {"Ni1": {"Vzz_1e21_V_per_m2": 1.36, "asymmetry": 0.47, "isotope": "61Ni", "quadrupole_coupling_size_MHz": 5.32, "highest_NQR_line_MHz": 2.76}, "Ni2": {"Vzz_1e21_V_per_m2": 1.22, "asymmetry": 0.61, "isotope": "61Ni", "quadrupole_coupling_size_MHz": 4.77, "highest_NQR_line_MHz": 2.53}, "Ni3": {"Vzz_1e21_V_per_m2": -1.53, "asymmetry": 0.03, "isotope": "61Ni", "quadrupole_coupling_size_MHz": 5.98, "highest_NQR_line_MHz": 2.99}, "Rh": {"Vzz_1e21_V_per_m2": 2.1, "asymmetry": 0.59}, "Cu": {"Vzz_1e21_V_per_m2": 0.39, "asymmetry": 0.4, "Vzz_axis": "towards a neighbouring Ni", "isotope": "63Cu", "quadrupole_coupling_size_MHz": 2.1, "highest_NQR_line_MHz": 1.08}}}, "ground_state": {"method": "r²SCAN", "program": "our DFT code", "energy_above_hull_meV_per_atom": 56, "magnetic_order": "ferromagnetic"}, "notes_on_the_results": {"notes": ["At Cu, a coarser mesh of k-points changes the gradient by 8%.", "By Löwdin's projections, Cu's d orbitals hold 9.75 electrons, and dxy + dx²−y² − (dxz + dyz)/2 − dz² is +0.01, with z along the axis of Vzz. These counts move charge from anions to cations, so they compare only between sites with like neighbours, and to about 0.03 electron. A positive imbalance makes Vzz more positive, but uneven p orbitals, which aren't counted, often outweigh it.", "The gradient at Ni1, Ni2 and Ni3 is less sure than the known error says. In our repeats of gradients over 0.3 × 10²¹ V/m² that passed our other checks, our DFT code's and VASP's sizes differed by over a quarter at 17 of 48 sites of Ni and 12 of 44 of Ir, against 4% of all others.", "At Ni1, Ni2, Ni3 and Rh, a coarser mesh of k-points may change the gradient by up to a quarter, or by 0.04 × 10²¹ V/m² where it is small.", "The remaining notes are on the crystal's structure and ground state.", "The ground state leaves out spin–orbit coupling, which is strong on Rh, and can change or remove the moments, and with them the order and any gap."]}, "run_times": {"this_property": ["Our DFT code, r²SCAN single point with electric field gradients, 2 runs (10 atoms, spin-polarised): 3.1 min (3,528 k-points) and 3.6 min (1,650 k-points) on 16 vCPUs.", "Our DFT code, r²SCAN single point (10 atoms, 768 k-points, spin-polarised): 2.1 min on 16 vCPUs (Intel Xeon).", "Together these used 2.4 vCPU-hours."]}}